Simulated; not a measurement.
{"step": "CH3CH2OH* → CH2CH2OH* + H*", "covered_by": "CH2CHCHCH2*, 2 in the cell, or 2.0 a nm²", "face": "Ru(0001)", "about": "Part of a network of reactions for the thermal atomic layer deposition of Ru on itself. The slab was cut from the crystal at rev-vdW-DF2's lattice (a = 2.711, c = 4.276 Å), and is 6.4 Å thick, with its lowest 50% of atoms held. In rev-vdW-DF2's tests of this slab with Cl, CO and an adatom, a finer k-mesh than the energies' moved an energy of adsorption by up to 0.01 eV (0.5%), a wider cell (where the site was the same) by 0.01 eV (0.6%), and more held layers by 0.07 eV (3.3%), where the percentages are of those energies' mean size.", "method": "Plane-wave PAW DFT in our DFT code. rev-vdW-DF2 made the structures and vibrations, from starts that learned potentials proposed, and r²SCAN+rVV10, optB88-vdW and RPBE are single points on those structures. optB88-vdW is close kin to rev-vdW-DF2, so their agreement shows little. RPBE has no dispersion, so it binds large fragments too weakly, to the slab and to each other. A star marks what is adsorbed. Energies are electronic, with no zero-point energy unless they say so. PET-MAD ran with D3 dispersion. The slab is Ru64, with its lowest 32 atoms held, in a cell of 1.02 nm² by 22.5 Å, with a dipole correction. Its k-mesh is 2×2 shifted for structures and 3×3 shifted for energies, which are extrapolated from a Gaussian smearing of 0.2 eV. Each energy had a search for lower electronic states. rev-vdW-DF2's also tested for a magnet, and the other methods have spin only where it found one. In a bond or a structure the slab's atoms are marked (s) and the layer's (l), and z is from the slab's highest atom under the layer alone. Atoms count as bonded within 1.22 times the sum of their covalent radii plus 0.1 Å, and hollows of different stacking aren't told apart. Wavenumbers are with the slab held still, so by the reduced mass the stretch of a bond to one of its atoms is too low, by up to about half where that atom is much the lighter. The layer is held still too, so the stretch of a heavy atom's bond to one of its light atoms can be several times too low. The layer's copies are spectators, and whatever the equation names is added to them. Every structure has that same count, which stay whole on the slab but are arranged anew, and its energy is taken against the layer alone, as its own search arranged it, which needn't be the lowest way. What is added can squeeze the spectators into the rest of a small cell, which can cost more than on a wide face at this coverage. Only a metal atom that is added, bare or in a complex, may bond to spectators, and not if one of its ligands is their like. Any other bond to one counts as another species, and so as another step. Whether such a layer would form, or last at a process's temperature, isn't tested here. Each reactant and product is at its lowest found, in a cell of its own with the whole layer.", "the_layer_alone_in_rev-vdW-DF2": {"copies_by_their_bonds": {"C to 1 Ru (×2); C to 2 Ru; C to 3 Ru": 2}}, "search": "The learned potential PET-MAD began 18 scans and 40 guesses with the bonds half made, tried tops in 64 further arrangements of the spectators, and refined the lowest. DFT tried 3 of its lowest paths, and a lower one may exist. Moves between sites, of the spectators too, are taken to be faster than the step.", "known_errors": ["Against 15 barriers of small molecules on Ru, Rh, Ir and NiAl, derived from measurements (three are those of functionals that match molecular beams, one of them RPBE), the mean absolute error was 0.41 eV (46% of the mean size) in rev-vdW-DF2, 0.50 (55%) in r²SCAN+rVV10, 0.35 (39%) in optB88-vdW and 0.16 (18%) in RPBE. On average rev-vdW-DF2 put the 7 from the gas 0.56 eV (77%) too low, the 5 splittings on the surface 0.29 eV (31%) too low and the 3 recombinations 0.28 eV (22%) too high. In rev-vdW-DF2, 29 differences between them of over 0.2 eV (0.87 on average) were 58% off, and 86% had the right sign. So rev-vdW-DF2 missed our pass mark (0.2 eV and 25%, with differences under 50% off and 85% right in sign). RPBE met it. Trends between faces are barely tested. No measured case had a halogen, a precursor or a large ligand, or was on Mo or a silicide.", "That check is of clean faces. Among spectators only two values were checked, water's binding among O on Ru and CO's barrier to burning among O on Rh (with 0.44 of a layer, against the measured 0.5), and the mean absolute error was 0.18 eV (20% of the mean size) in rev-vdW-DF2, 0.33 (37%) in r²SCAN+rVV10, 0.18 (21%) in optB88-vdW and 0.27 (30%) in RPBE. These are too few for a pass.", "A lower arrangement may exist. A fragment that is no step's reactant has seldom had such a start.", "Of 161 random states and tops on covered faces, a search twice as long from another seed found one lower by over 0.1 eV for 29 (18%), by 1.12 eV at most, and only a higher one for 25. It found one for 1 of the 2 that had none.", "In 14 random cases with no spin in the narrower cells, VASP's r²SCAN+rVV10 gave the saddles' heights over their two ends within 0.008 eV of this program's on average (1.0% of their mean size), and 0.04 eV at worst."], "outcome": "The top is a saddle that was converged on DFT's forces, with a negative curvature along its mode. DFT relaxations from its two sides gave the structures before and after it. Those could stop at 0.05 eV/Å, so either may be a shelf and no true minimum.", "top_above_the_reactants_eV": {"covered": {"rev-vdW-DF2": 0.8, "r²SCAN+rVV10": 0.76, "optB88-vdW": 0.89, "RPBE": 1.09, "range": "0.33 eV, 37% of their mean size (0.13 eV without RPBE)"}, "clean": {"rev-vdW-DF2": 0.59, "r²SCAN+rVV10": 0.56, "optB88-vdW": 0.7, "RPBE": 0.87}}, "top_above_the_free_molecule_eV": {"covered": {"rev-vdW-DF2": 0.17, "r²SCAN+rVV10": 0.02, "optB88-vdW": 0.15, "RPBE": 1.32, "range": "1.30 eV, 313% of their mean size (0.15 eV without RPBE)", "signs": "too near zero to tell"}, "clean": {"rev-vdW-DF2": -0.24, "r²SCAN+rVV10": -0.45, "optB88-vdW": -0.17, "RPBE": 0.84}}, "top_above_the_products_eV": {"covered": {"rev-vdW-DF2": 0.95, "r²SCAN+rVV10": 1.01, "optB88-vdW": 0.9, "RPBE": 0.78, "range": "0.23 eV, 25% of their mean size (0.11 eV without RPBE)"}, "clean": {"rev-vdW-DF2": 0.85, "r²SCAN+rVV10": 0.95, "optB88-vdW": 0.81, "RPBE": 0.74}}, "reaction_energy_eV": {"covered": {"rev-vdW-DF2": -0.15, "r²SCAN+rVV10": -0.25, "optB88-vdW": -0.01, "RPBE": 0.31, "range": "0.56 eV, 311% of their mean size (0.24 eV without RPBE)", "signs": "differ, but only by RPBE's"}, "clean": {"rev-vdW-DF2": -0.26, "r²SCAN+rVV10": -0.38, "optB88-vdW": -0.11, "RPBE": 0.13}}, "rise_of_the_top_from_the_clean_face_eV": {"rev-vdW-DF2": 0.41, "r²SCAN+rVV10": 0.47, "optB88-vdW": 0.32, "RPBE": 0.48, "range": "0.16 eV, 38% of their mean size (0.15 eV without RPBE)", "signs": "agree"}, "rates": {"about": "By transition-state theory, at kT/h over the highest in free energy of the top and the two sides, with no tunnelling, diffusion or count of equivalent paths. Where two fragments meet, a constant is per site, and is to be multiplied by both coverages. The adsorbate's atoms vibrate harmonically on a rigid slab, with imaginary modes and those under 50 cm⁻¹ raised to that, which understates the entropy of what is loosely bound. They leave out the layer's own vibrations and the entropy of its arrangements.", "°C": [200, 300, 400], "forward": {"rev-vdW-DF2_zero_point_change_to_the_top_eV": -0.15, "rev-vdW-DF2_prefactor_over_the_top_at_300_°C_per_s": "6.9e+11", "log10_rate_constant_per_s": {"rev-vdW-DF2": [4.9, 6.1, 7.0], "r²SCAN+rVV10": [5.4, 6.5, 7.4], "optB88-vdW": [4.0, 5.4, 6.4], "RPBE": [1.8, 3.6, 4.8], "range": [3.6, 2.9, 2.6], "range_without_RPBE": [1.4, 1.1, 1.0]}}, "backward": {"rev-vdW-DF2_zero_point_change_to_the_top_eV": 0.0, "rev-vdW-DF2_prefactor_over_the_top_at_300_°C_per_s": "1.9e+13", "log10_rate_constant_per_s": {"rev-vdW-DF2": [3.0, 4.9, 6.2], "r²SCAN+rVV10": [2.4, 4.4, 5.7], "optB88-vdW": [3.6, 5.3, 6.6], "RPBE": [4.8, 6.4, 7.4], "range": [2.4, 2.0, 1.7], "range_without_RPBE": [1.2, 0.9, 0.9]}}, "from_the_gas": {"about": "Of an ideal gas that is trapped at every collision, and then either leaves or takes this step, on 15 sites a nm². It assumes a free way to where the path begins, which may be a ready hole in the layer, so the real chance may be orders of magnitude lower.", "collisions_per_site_and_s_at_10_Pa": [12000.0, 11000.0, 10000.0], "log10_chance_per_collision_if_the_way_in_is_free": {"rev-vdW-DF2": [-5.2, -5.0, -4.8], "r²SCAN+rVV10": [-3.6, -3.7, -3.7], "optB88-vdW": [-5.0, -4.9, -4.7], "RPBE": [-17.5, -15.1, -13.4], "range": [13.9, 11.4, 9.7], "range_without_RPBE": [1.6, 1.3, 1.1]}}}, "in_rev-vdW-DF2": {"apart": {"CH3CH2OH*": "no bond to the slab", "CH2CH2OH*": "C to 2 Ru; O to 1 Ru", "H*": "H to 3 Ru"}, "along_the_path": {"before": {"eV_against_the_top_on_the_structures_mesh": -0.71, "parting_C1–H4_Å": 1.1, "bonded": "O to 1 Ru"}, "top": {"eV_against_the_top_on_the_structures_mesh": 0.0, "parting_C1–H4_Å": 1.5, "bonded": "C to 1 Ru; H to 1 Ru; O to 1 Ru"}, "after": {"eV_against_the_top_on_the_structures_mesh": -0.75, "parting_C1–H4_Å": 2.75, "bonded": "C to 2 Ru; H to 1 Ru; H to 3 Ru; O to 1 Ru"}}, "at_the_top": {"bonds_to_the_slab_Å": {"C1–Ru(s)": [2.32], "H4–Ru(s)": [1.69], "O8–Ru(s)": [2.31]}, "own_bonds_Å": {"C1–H2": 1.11, "C1–H3": 1.1, "C1–C5": 1.51, "C5–H6": 1.11, "C5–H7": 1.11, "C5–O8": 1.45, "O8–H9": 0.98}, "bader_charge_e": -0.2, "bader_charges_e": {"C1": -0.15, "H2": 0.01, "H3": 0.02, "H4": -0.03, "C5": 0.45, "H6": 0.01, "H7": 0.01, "O8": -1.06, "H9": 0.54}, "work_function_eV": {"the_layer_alone": 3.98, "with_it": 3.51}, "wavenumbers_cm-1": "951i 95 123 134 170 250 306 365 454 502 703 864 901 1029 1031 1132 1205 1283 1344 1378 1413 1768 2875 2905 2917 2959 3419", "to_the_nearest_spectators_Å": ["H7–H(l) 2.08", "H9–H(l) 2.53"], "structure_Å": "C1 0.00 0.00 2.34; H2 0.09 -0.90 2.98; H3 0.98 0.50 2.42; H4 -0.47 -1.01 1.33; C5 -1.13 0.85 2.87; H6 -1.04 1.00 3.96; H7 -2.10 0.37 2.66; O8 -1.22 2.16 2.26; H9 -0.32 2.58 2.26; Ru(s) 0.01 -0.05 0.02; Ru(s) -1.36 2.27 -0.04; H(l) -3.63 1.78 2.62; H(l) -0.01 5.07 1.97"}}, "notes": ["CH3CH2OH* is bound differently on the clean face (O to 1 Ru), so the two faces' values are of unlike states.", "In RPBE the reactant lies above the free molecule at this structure, so barriers and rates from that state mean little there."], "doubts": ["The barrier to getting through the layer from the gas has no estimate here, and may be what limits this step."], "run_times": ["a search for a fragment's layers with the learned potential PET-MAD (124 atoms): 1,649 s on 16 vCPUs (AMD EPYC).", "anneals by molecular dynamics, and relaxations with a learned potential, and not DFT (84 atoms): 85 s on one shared H100.", "relaxations with a learned potential, and not DFT (84 atoms): 1 s on one shared H100.", "rev-vdW-DF2 relaxation of a slab in our DFT code, 4 runs (84 atoms): 66 to 121 s each on 16 vCPUs (AMD EPYC).", "rev-vdW-DF2 single point on a slab in our DFT code, with a search for lower electronic states, 4 runs (84 to 93 atoms): 41 to 842 s each on 16 vCPUs (AMD EPYC, Intel Xeon).", "a search for a fragment's poses with the learned potential PET-MAD (73 atoms): 153 s on 16 vCPUs (AMD EPYC).", "a search for a step's saddles with the learned potential PET-MAD, 2 runs (73 to 93 atoms): 321 to 935 s each on 16 vCPUs (AMD EPYC).", "a search for a fragment's poses among spectators with the learned potential PET-MAD (93 atoms): 561 s on 16 vCPUs (Intel Xeon).", "rev-vdW-DF2 search for a saddle and its ends in our DFT code, with the learned potential PET-MAD choosing the steps (93 atoms): 776 s on 16 vCPUs (AMD EPYC).", "r²SCAN+rVV10 single point on a slab in our DFT code, with a search for lower electronic states, 2 runs (84 to 93 atoms): 177 to 284 s each on 16 vCPUs (AMD EPYC, Intel Xeon).", "optB88-vdW single point on a slab in our DFT code, with a search for lower electronic states, 2 runs (84 to 93 atoms): 76 to 114 s each on 16 vCPUs (AMD EPYC, Intel Xeon).", "RPBE single point on a slab in our DFT code, with a search for lower electronic states, 2 runs (84 to 93 atoms): 52 to 71 s each on 16 vCPUs (AMD EPYC, Intel Xeon).", "rev-vdW-DF2 force constants of an adsorbate by finite differences in our DFT code, 2 runs (93 atoms): 543 to 655 s each on 16 vCPUs (Intel Xeon)."]}